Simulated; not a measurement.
{"material": "amorphous Al₆₀Si₄₀ oxynitride with 50% N", "nominal_atomic_percent": {"Al": 25.42, "N": 28.81, "O": 28.81, "Si": 16.95}, "how_its_cells_were_made": "The learned potential PET-MAD-S 1.6 cooled 6 melts of about 98 atoms (starting temperature 3700 to 4200 K) at 81 to 92 K/ps, with its pressure corrected to DFT's, to 45% of their starting temperature, and then to 300 K in a few ps. VASP, in r²SCAN+rVV10 without spin, then relaxed each glass's atoms and volume at 0 K. Springs kept the hot anions from pairing. So fast a quench leaves more disorder than a real glass has, and the composition may really crystallise or unmix.", "cell": "Number 6 of 6. One cell's values scatter about the glass's.", "atoms_in_the_cell": {"Al": 24, "N": 28, "O": 28, "Si": 17}, "structure": {"method": "A learned potential's quench, last relaxed in r²SCAN+rVV10 by our DFT code.", "cubic_cell_side_angstrom": 10.213, "positions_angstrom": {"Al": [[5.53, 3.18, 1.94], [1.81, 7.33, 9.24], [0.55, 0.97, 0.32], [6.0, 7.64, 5.71], [0.23, 1.83, 6.42], [8.74, 6.95, 5.92], [3.66, 5.64, 5.8], [5.43, 9.92, 7.84], [7.62, 1.92, 9.75], [1.21, 4.68, 7.45], [6.46, 4.89, 6.23], [5.11, 7.15, 9.08], [2.99, 3.77, 2.53], [5.11, 1.21, 4.73], [2.7, 2.76, 5.48], [2.74, 0.72, 8.01], [8.59, 3.86, 7.43], [1.95, 8.59, 1.84], [10.06, 3.72, 10.14], [4.35, 2.16, 10.08], [1.93, 0.01, 4.74], [5.42, 2.37, 7.17], [5.7, 5.88, 3.36], [5.64, 4.3, 9.28]], "N": [[3.84, 2.29, 1.67], [1.85, 3.18, 3.86], [5.18, 10.14, 2.0], [3.49, 0.65, 4.02], [7.33, 4.78, 2.91], [8.61, 7.4, 2.02], [7.93, 5.68, 7.08], [0.44, 0.73, 3.9], [1.95, 1.24, 6.35], [6.36, 2.08, 3.26], [10.21, 3.53, 6.81], [9.19, 8.4, 6.96], [0.89, 7.33, 0.73], [8.54, 7.57, 9.42], [9.66, 4.93, 1.25], [6.01, 7.56, 2.57], [6.28, 8.16, 7.59], [8.91, 0.92, 5.89], [7.43, 2.45, 7.87], [4.55, 1.33, 8.48], [5.38, 5.88, 5.2], [7.8, 9.93, 3.33], [6.37, 5.88, 9.53], [3.37, 6.44, 9.47], [6.07, 0.71, 6.28], [2.25, 4.92, 1.37], [7.57, 7.49, 4.72], [6.16, 2.95, 0.21]], "O": [[1.37, 4.35, 9.24], [1.3, 8.77, 8.38], [7.65, 10.21, 8.33], [1.82, 1.22, 9.38], [0.62, 2.31, 1.55], [0.96, 6.46, 7.81], [3.51, 7.91, 1.8], [7.35, 3.62, 5.34], [4.48, 2.65, 5.6], [3.71, 9.41, 7.62], [1.41, 8.47, 3.53], [5.27, 8.54, 10.13], [0.29, 6.92, 5.52], [7.51, 0.77, 0.87], [1.89, 8.7, 5.95], [9.93, 9.63, 0.67], [4.6, 8.63, 5.29], [0.54, 6.05, 3.2], [9.43, 2.11, 9.78], [2.73, 6.34, 4.52], [4.66, 4.54, 2.73], [3.91, 3.86, 9.63], [8.82, 4.61, 9.1], [2.66, 4.33, 6.47], [2.32, 0.06, 1.58], [3.62, 6.92, 7.0], [5.46, 4.15, 7.5], [8.98, 2.43, 3.54]], "Si": [[3.47, 8.38, 6.39], [6.74, 0.62, 2.25], [7.55, 3.29, 3.78], [2.8, 4.97, 10.0], [0.63, 2.26, 3.17], [7.61, 1.04, 6.94], [8.45, 5.7, 2.05], [0.61, 7.99, 7.07], [7.51, 8.16, 3.19], [7.95, 8.57, 8.1], [7.9, 6.0, 8.87], [8.99, 0.66, 4.21], [5.0, 8.46, 1.53], [1.32, 7.0, 4.24], [0.87, 5.8, 1.63], [9.47, 8.08, 0.6], [3.64, 0.71, 2.34]]}}, "density": {"method": "The volume that VASP's r²SCAN+rVV10 gave after the learned potential's quench.", "known_error": "It was 4% from the measured density (root mean square) in 45 oxide glasses and dense films.", "g_per_cm3": 3.06}, "thermal_conductivity": {"method": "Calculated by the harmonic theory of Allen and Feldman, in r²SCAN+rVV10 without spin, by our plane-wave PAW DFT code. That relaxed the cell's atoms again at its volume, to 0.003 eV/Å, and found its force constants by perturbation theory, at 500 eV and Γ. They were interpolated to 4×4×4 wavevectors, with the long-ranged forces of the Born charges. A mode's diffusivity sums its couplings to the others by the heat flux, and we gave that sum's delta function a Gaussian's standard deviation of 1.7 meV, which is four spacings of the lower half of the modes. The modes have Bose–Einstein statistics, and the structure is frozen at every temperature. Anharmonicity, the long free paths of sound waves, any electrons' heat and a film's interfaces are left out.", "known_error": "It usually reads low, and it failed its check on films. For about 55 bulk oxide glasses at room temperature, it gave a median 0.8 of the measured value, and 0.65 to 1.1 for eight in ten. About a quarter of those were measured as diffusivities, which we multiplied by our own heat capacities. For 19 oxide and nitride films the median was 0.8 too, but that range was 0.5 to 1.6, and it predicted the changes between one laboratory's films no better than assuming none. In–Zn and In–Ga–Zn oxides read 0.45 to 0.75, and no oxide of Hf or Zr could be checked. Other temperatures are nearly unchecked, and the cold values can be much lower still, as Si₃N₄'s was at 100 K.", "at_300_k_w_per_m_k": 1.39, "along_x_y_and_z_at_300_k_w_per_m_k": [1.54, 1.3, 1.34], "by_temperature_w_per_m_k": {"100 K": 0.546, "150 K": 0.858, "200 K": 1.09, "250 K": 1.27, "300 K": 1.39, "400 K": 1.56, "500 K": 1.66, "600 K": 1.72}}, "dielectric_response": {"method": "Perturbation theory in r²SCAN+rVV10 by our DFT code, on a shifted 2×2×2 mesh, with the ions' part from the harmonic modes at Γ. One soft mode can dominate that part in a cell.", "known_error": "These weren't themselves checked against measurements. In 356 oxide cells both constants were a median 2% above those of a method in VASP, whose static constant erred by about 25% against measured oxides. That one was 1.6 to 1.8 times too high for five of nine films with much La or Zr, and only 0.4 to 0.6 of the four highest measured constants, those of Nb₂O₅, SrTa₂O₆, LaLuO₃ and a bismuth borate.", "electronic_dielectric_constant": 3.49, "static_dielectric_constant": 10.0, "mean_born_charges_e": {"Al": 2.76, "N": -2.31, "O": -1.99, "Si": 3.17}}, "run_times": ["r²SCAN+rVV10 relaxation, perturbation theory with a field and Allen–Feldman sums in our DFT code (97 atoms): 301 s on 16 vCPUs (AMD EPYC)."]}